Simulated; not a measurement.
{"formula": "BiZrTaO6", "space_group": "P-31c", "property": "dielectric response", "method": {"name": "r²SCAN perturbation theory, at 0 K", "program": "dft", "known_error": "In our tests of r²SCAN on salts of Pb or Bi, without spin–orbit coupling, the static permittivity was typically 17% from the measured one and up to 68% (12 crystals), and no electronic permittivity under 10 was compared with a measurement."}, "notes": ["The indices and the reflectance, at normal incidence, hold well below the gap and above the vibrations, and the polarisability is by Clausius and Mossotti's relation. A single permittivity is a mean over directions, and the single index and the reflectance follow from the mean electronic permittivity. The principal indices are listed lowest first, and the birefringence is their spread.", "Tensors have x along a and y in the plane of a and b, and a Born tensor is that of the atom at its site's listed position, with a row for each direction of the field.", "The listed frequencies are harmonic, at Γ and transverse, with each degenerate set given once. Stability away from Γ wasn't calculated.", "The remaining notes are on the crystal's structure and ground state.", "With spin–orbit coupling a gap in r²SCAN is usually too narrow, so it needn't be nearer the real one than the gap without."], "values": {"static_permittivity": 110, "electronic_permittivity": 5.27, "ionic_permittivity": 105, "refractive_index": 2.3, "principal_refractive_indices": [2.224, 2.33, 2.33], "birefringence": 0.105, "reflectance_below_the_gap": 0.154, "electronic_polarisability_Å3_per_formula_unit": 17.4, "static_permittivity_tensor": [[109, 0, 0], [0, 109, 0], [0, 0, 112]], "electronic_permittivity_tensor": [[5.43, 0, 0], [0, 5.43, 0], [0, 0, 4.95]], "born_charges_e": [{"site": "Bi", "mean": 5.37, "tensor": [[5.17, -0.23, 0], [0.23, 5.17, 0], [0, 0, 5.78]]}, {"site": "Zr", "mean": 5.39, "tensor": [[6.14, 0, 0], [0, 6.14, 0], [0, 0, 3.88]]}, {"site": "Ta", "mean": 7.03, "tensor": [[7.69, 0, 0], [0, 7.69, 0], [0, 0, 5.69]]}, {"site": "O", "mean": -2.96, "tensor": [[-3.1, -0.38, 0.56], [-0.37, -3.24, -1.62], [0.52, -1.56, -2.56]]}], "infrared_active_frequencies_cm-1": [57, 58, 73, 88, 160, 171, 242, 284, 350, 381, 433, 446, 484, 517], "permittivity_that_each_adds": [22.6, 24.9, 31.2, 7.19, 1.27, 0.1, 11.3, 0.6, 2.21, 2.39, 0.79, 0.03, 0.06, 0.0], "other_optical_frequencies_cm-1": [64, 91, 118, 139, 217, 273, 274, 293, 295, 346, 423, 433, 466, 524, 584, 637, 640, 664, 726, 729], "highest_polar_longitudinal_frequency_cm-1": 685}, "structure": {"cell": {"a": 5.421, "c": 9.769}, "sites": [["Bi", "2b", 0, 0, 0], ["Zr", "2c", "1/3", "2/3", 0.25], ["Ta", "2d", "2/3", "1/3", 0.25], ["O", "12i", 0.0146, 0.3706, 0.639]], "relaxed_in": "r²SCAN", "starting_structure": "a calculated one from the Alexandria database"}, "ground_state": {"method": "r²SCAN", "program": "dft", "energy_above_hull_meV_per_atom": 77, "magnetic_order": "none"}, "notes_on_the_results": {"notes": ["Of the 105 that the ions add to the mean permittivity, 31.2 comes from the vibration at 73 cm⁻¹ (kinetic energy 66% Bi, 19% O and 12% Ta), 24.9 from that at 58 cm⁻¹ (53% Zr, 21% O, 16% Bi and 11% Ta) and 22.6 from that at 57 cm⁻¹ (89% Bi). The polar vibrations' mean frequency, weighted by what each adds and taken over inverse squares, is 70 cm⁻¹.", "The lowest optical vibration's kinetic energy is 89% Bi, and the highest one's 100% O.", "The structure's symmetry forbids piezoelectricity.", "The remaining notes are on the crystal's structure and ground state.", "Without spin–orbit coupling, a wide gap in r²SCAN of an oxide of Bi is typically within about 10% of the measured edge of absorption."]}, "run_times": {"this_property": ["r²SCAN DFPT Γ-point phonons, permittivity and Born charges with their ground state (18 atoms, 48 k-points, further k-points of its own for the field's response): 34 s on 16 vCPUs (Intel Xeon).", "r²SCAN DFPT Γ-point phonons with their ground state (18 atoms, 196 k-points): 2.3 min on 16 vCPUs (Intel Xeon).", "Together these used 46 vCPU-minutes."]}}